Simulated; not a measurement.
{"formula": "Ca2YSnO", "space_group": "P4/mmm", "property": "orbital make-up of the electronic states", "method": {"name": "r²SCAN, with Löwdin's projections of the states", "program": "our DFT code", "known_error": "In our tests on 61 crystals, our DFT code and VASP agreed within 0.05 eV on a centre and 1 point on a share nine times in ten, but another choice of orbitals often changes a share by 10 to 60% of itself, and typically moves a centre by 0.1 eV, or by 0.3 for an early metal's d and 0.7 for a metal's p."}, "notes": ["Our DFT code projects the states on free atoms' orbitals, made orthogonal by Löwdin's method, and our own script averages over energy, so counts and shares are approximate.", "A shell's centre is the mean energy of the middle 80% of its filled states, over all its element's atoms, and its marks are the means around their 10% and 90% points. Its count includes its share of the bonds, so a formally empty shell has one too.", "What a shell has below the lowest energy that is counted, as in the 2s bands of N, O and F, is left out, so its count can be short.", "Energies are from the Fermi level, and states are counted down to −12 eV, or −17 for Sn 5s. A shell may have gaps between its marks, so its centre is a mean and needn't be a level. Weight in a distant band can pull a mark far out, and the centre too.", "Densities of states are of both spins, and are converged to about 5%, except beside narrow peaks and in dips. Those at the Fermi level are averaged over about 0.1 eV, so beside a steep edge they take in its tail.", "The rest of the states lies in shells that aren't named, such as most elements' outer s, or in no orbital, as between the atoms. Most metals' empty p shells aren't projected on, so their neighbours' counts and shares take in part of that weight.", "The empty d shell of Ca is projected on for the shares, and not for the counts.", "The d shells of Ca and Y are wide enough to take in part of the neighbours' states, so their weight in the filled states and at the Fermi level can be too high.", "These states are calculated without spin–orbit coupling, which would split Sn 5p."], "values": {"filled_shells": {"Y 4d": {"electrons_per_atom": 2.2, "centre_eV": -2.77, "lower_mark_eV": -7.1, "upper_mark_eV": -0.1}, "Sn 5s": {"electrons_per_atom": 1.5, "centre_eV": -8.12, "lower_mark_eV": -8.5, "upper_mark_eV": -6.9}, "Sn 5p": {"electrons_per_atom": 3.9, "centre_eV": -2.7, "lower_mark_eV": -3.7, "upper_mark_eV": -1.9}, "O 2p": {"electrons_per_atom": 5.2, "centre_eV": -6.18, "lower_mark_eV": -6.8, "upper_mark_eV": -5.7}}, "states_at_the_fermi_level_per_eV_per_atom": 0.49, "mean_states_per_eV_per_atom_in_ranges_from_the_fermi_level": {"−1.5 to 0 eV": 0.14, "−0.3 to 0 eV": 0.41, "0 to 0.3 eV": 0.62, "0 to 1.5 eV": 0.93}, "shares_at_the_fermi_level_percent": {"Y 4d": 53, "Ca 3d": 37, "Sn 5p": 3, "O 2p": 1, "the rest": 5}, "states_at_the_fermi_level_per_eV_per_atom_of_its_element": {"Ca 3d": 0.46, "Y 4d": 1.3, "Sn 5s": 0.007, "Sn 5p": 0.078, "O 2p": 0.024}}, "structure": {"cell": {"a": 4.782, "c": 4.783}, "sites": [["Ca", "2e", 0, 0.5, 0.5], ["Y", "1a", 0, 0, 0], ["Sn", "1c", 0.5, 0.5, 0], ["O", "1b", 0, 0, 0.5]], "relaxed_in": "r²SCAN", "starting_structure": "a calculated one from the Alexandria database"}, "ground_state": {"method": "r²SCAN", "program": "our DFT code", "energy_above_hull_meV_per_atom": 114, "magnetic_order": "none"}, "notes_on_the_results": {"notes": ["Within 1.5 eV of the Fermi level the density of states, per eV and atom and averaged over about 0.1 eV, is highest (1.27) at +1.15 eV. Within 1.5 eV of the Fermi level it is lowest (0.015) at −1.15 eV."]}, "run_times": {"this_property": ["Our DFT code, r²SCAN single point with density of states, 2 runs (5 atoms, 8×8×8 k-mesh, 14×14×14 k-mesh for the density of states): 38 to 42 s each on 4 vCPUs (Intel Xeon).", "Of these, the runs added for the analysis of the shells (methods run: r²SCAN) used 2.5 vCPU-minutes.", "Of these, the runs added for the analysis of the Fermi level (methods run: r²SCAN) used 2.8 vCPU-minutes.", "A calculation may also rest on runs that weren't added for it."]}}